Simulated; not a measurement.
{"formula": "SrMn3Cr4O12", "space_group": "Im-3", "property": "band gap", "method": {"name": "HSE06, without phonons or spin–orbit coupling", "program": "dft", "known_error": "In our tests HSE06 and r²SCAN disagreed on which magnets are half-metals, as on Co₂MnSi and Co₂FeSi, and we have no test of one spin's gap against measurement."}, "notes": ["HSE06 exaggerates a metal's splitting of the spins, and can make a half-metal of one that really has no such gap, or no moments.", "The calculation keeps the crystal's symmetry, so it could miss a gap that needs orbitals or charges to order, or atoms to pair.", "The remaining notes are on the crystal's structure and ground state.", "r²SCAN+U can choose the wrong magnetic order, or give one to a crystal that really has none."], "caution": "The crystal's structure or ground state is in some doubt; see the notes after the results.", "values": {"band_gap_eV": 0.0, "gap_of_one_spin_eV": 4.83, "sizes_of_the_largest_moments_within_atomic_spheres_μB": {"Mn": 3.39, "Cr": 2.32}}, "structure": {"cell": {"a": 7.377}, "sites": [["Sr", "2a", 0, 0, 0], ["Mn", "6b", 0, 0.5, 0.5], ["Cr", "8c", 0.25, 0.25, 0.25], ["O", "24g", 0, 0.1802, 0.3115]], "relaxed_in": "r²SCAN+U (U = 1.7 eV on Mn and 1 eV on Cr)", "starting_structure": "a calculated one from the Alexandria database"}, "ground_state": {"method": "r²SCAN+U", "program": "dft", "energy_above_hull_meV_per_atom": 3, "band_gap_eV": 0.0, "magnetic_order": "ferromagnetic", "kind_of_order_is_decided_in_this_method": false}, "notes_on_the_results": {"notes": ["It is a half-metal in HSE06: the minority spin has a gap of 4.83 eV, with the Fermi level about 1.4 eV above the gap's lower edge.", "In r²SCAN+U it is a half-metal too.", "The remaining notes are on the crystal's structure and ground state.", "The ground state's Fermi level lies about 0.2 eV below a gap of about 1.4 eV, with 1 hole between them for every 20 atoms.", "The crystal comes out as a metal with its U, which suits insulators: a U favours moments, and an order of charges or orbitals that would open a gap can be missed."]}, "run_times": {"this_property": ["HSE06 single point with band energies (20 atoms, 5×5×5 k-mesh, bands at 7 k-points, spin-polarised): 2.0 min on 16 vCPUs (Intel Xeon).", "HSE06 single point with band energies (20 atoms, 5×5×5 k-mesh, bands at 7 k-points, spin-polarised): 67 s on 32 vCPUs (AMD EPYC).", "PBEsol+U single point, 6 runs (20 atoms, 3×3×3 k-mesh, spin-polarised): 8 to 13 s each on 4 vCPUs (AMD EPYC), summing to 68 s.", "PBEsol+U search for the lowest filling of the orbitals (20 atoms, 3×3×3 k-mesh, spin-polarised, light settings): 39 s on 4 vCPUs (AMD EPYC).", "Together these used 75 vCPU-minutes."]}}